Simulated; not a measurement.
{"formula": "Nb2Pd8In", "space_group": "C2/m", "property": "orbital make-up of the electronic states", "method": {"name": "r²SCAN, with Löwdin's projections of the states", "program": "our DFT code", "known_error": "In our tests on 61 crystals, our DFT code and VASP agreed within 0.05 eV on a centre and 1 point on a share nine times in ten, but another choice of orbitals often changes a share by 10 to 60% of itself, and typically moves a centre by 0.1 eV, or by 0.3 for an early metal's d and 0.7 for a metal's p."}, "notes": ["Our DFT code projects the states on free atoms' orbitals, made orthogonal by Löwdin's method, and our own script averages over energy, so counts and shares are approximate.", "A shell's centre is the mean energy of the middle 80% of its filled states, over all its element's atoms, and its marks are the means around their 10% and 90% points. Its count includes its share of the bonds, so a formally empty shell has one too.", "Energies are from the Fermi level, and states are counted down to −12 eV, or −17 for Nb 4d, In 5s and In 5p. A shell may have gaps between its marks, so its centre is a mean and needn't be a level. Weight in a distant band can pull a mark far out, and the centre too.", "Densities of states are of both spins, and are converged to about 5%, except beside narrow peaks and in dips. Those at the Fermi level are averaged over about 0.1 eV, so beside a steep edge they take in its tail.", "The rest of the states lies in shells that aren't named, such as most elements' outer s, or in no orbital, as between the atoms. Most metals' empty p shells aren't projected on, so their neighbours' counts and shares take in part of that weight.", "These states are calculated without spin–orbit coupling, which would split In 5p."], "structure": {"cell": {"a": 14.217, "b": 3.975, "c": 6.422, "beta": 106.32}, "sites": [["Nb", "4i", 0.2799, 0, 0.3407], ["Pd", "4i", 0.0976, 0, 0.4628], ["Pd", "4i", 0.1817, 0, 0.9135], ["Pd", "4i", 0.3525, 0, 0.7944], ["Pd", "4i", 0.4558, 0, 0.2716], ["In", "2a", 0, 0, 0]], "relaxed_in": "r²SCAN", "starting_structure": "a calculated one from the Alexandria database"}, "values": {"filled_shells": {"Nb 4d": {"electrons_per_atom": 4.0, "centre_eV": -3.05, "lower_mark_eV": -5.3, "upper_mark_eV": -0.3}, "Pd 4d": {"electrons_per_atom": 9.2, "centre_eV": -3.29, "lower_mark_eV": -5.1, "upper_mark_eV": -1.4}, "In 5s": {"electrons_per_atom": 1.1, "centre_eV": -6.22, "lower_mark_eV": -8.0, "upper_mark_eV": -1.5}, "In 5p": {"electrons_per_atom": 2.1, "centre_eV": -3.5, "lower_mark_eV": -5.8, "upper_mark_eV": -0.6}}, "states_at_the_fermi_level_per_eV_per_atom": 0.56, "mean_states_per_eV_per_atom_in_ranges_from_the_fermi_level": {"−1.5 to 0 eV": 0.71, "−0.3 to 0 eV": 0.61, "0 to 0.3 eV": 0.65, "0 to 1.5 eV": 0.62}, "shares_at_the_fermi_level_percent": {"Pd 4d": 39, "Nb 4d": 37, "In 5p": 6, "In 5s": 1, "the rest": 17}, "states_at_the_fermi_level_per_eV_per_atom_of_its_element": {"Nb 4d": 1.16, "Pd 4d": 0.3, "In 5s": 0.085, "In 5p": 0.34}}, "ground_state": {"method": "r²SCAN", "program": "our DFT code", "energy_above_hull_meV_per_atom": 88, "magnetic_order": "none"}, "notes_on_the_results": {"notes": ["Within 1.5 eV of the Fermi level the density of states, per eV and atom and averaged over about 0.1 eV, is highest (1.32) at the lower end of that range. Within 1.5 eV of the Fermi level it is lowest (0.37) at +1.10 eV."]}, "run_times": {"this_property": ["Our DFT code, r²SCAN single point with density of states (11 atoms, 486 k-points, 3,179-point k-mesh for the density of states): 2.5 min on 16 vCPUs (Intel Xeon)."]}}